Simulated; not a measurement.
{"formula": "CrHf3Se6", "space_group": "R-3", "property": "altermagnetism and spin splitting", "method": {"name": "r²SCAN", "program": "dft", "known_error": "Its classing of a given order agreed with a second analysis for all 137 antiferromagnets in our tests, so it is as sure as the calculated order and structure."}, "notes": ["The values leave out spin–orbit coupling.", "The remaining notes are on the crystal's structure and ground state.", "Without a U, r²SCAN can turn an insulating sulfide or selenide with moments into a metal, as r²SCAN did GaV₄S₈ in our tests, though most such metals had no gap in HSE06 either.", "r²SCAN can give a metal moments that are too large, or that the real one lacks, and can choose the wrong order.", "r²SCAN puts the magnetic metals Cr, Fe and Co too low in energy beside many of their compounds, so this crystal's energy above the hull may be too high."], "values": {"is_altermagnet": false, "largest_spin_moment_within_a_sphere_μB": 3.73}, "structure": {"cell": {"a": 6.457, "c": 19.231}, "sites": [["Cr", "3a", 0, 0, 0], ["Hf", "3b", 0, 0, 0.5], ["Hf", "6c", 0, 0, 0.1691], ["Se", "18f", 0.0015, 0.3331, 0.5835]], "relaxed_in": "r²SCAN", "starting_structure": "a calculated one from the Alexandria database"}, "ground_state": {"method": "r²SCAN", "program": "dft", "energy_above_hull_meV_per_atom": 43, "magnetic_order": "antiferromagnetic"}, "notes_on_the_results": {"notes": ["In the calculated order, spins are parallel out to 6.46 Å, and opposed in all of the Cr–Cr pairs at 7.42 Å and in all at 9.83 Å. The real crystal's pattern can be another.", "It isn't an altermagnet, since a translation takes one spin's atoms to the other's, which makes the two spins' bands the same at every k-point. None of the orders that were searched is one."]}}